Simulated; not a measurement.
{"formula": "Li2EuYF8", "space_group": "I-4", "property": "relaxed structure and formation energy", "method": {"name": "r²SCAN", "program": "dft", "known_error": "On oxides and halides in our tests, it missed measured formation enthalpies by 0.07 eV per atom and volumes by 1% on average. Its competing phases and elements may have used any of our builds. Put on one zero, their energies agreed within 0.13 meV per atom in nine of ten, but about one magnetic run in fifty ended in another state."}, "notes": ["A learned potential took the relaxation's first steps, and DFT finished it. No distortion of lower symmetry was looked for, except any that an order of spins or orbitals brings, so the crystal may be unstable against one.", "The hull is built from a list of measured and predicted phases of these elements, in the same method. Most of those were relaxed by a learned potential and then loosely by DFT, which in a few left the potential's cell as it was.", "In our tests the cohesive energies of 22 transition metals missed by 0.4 eV per atom on average, and a compound carries its elements' errors in proportion.", "A label such as Li1 counts that element's sites, in the structure's order.", "Our list of phases has no other structure of this formula, so none was compared.", "r²SCAN puts Eu's filled 4f levels too high, which narrows the gap of a compound of divalent Eu or closes it, and its volume can be 5% too small. It also binds trivalent Eu too weakly, by about 0.6 eV for each Eu atom beyond its usual error, in our test against measurement.", "Beside the open 4f shell of trivalent Ce, Eu or Yb, the gap in r²SCAN usually opens at the 4f levels, and was 4 to 8 times too narrow in our tests on five oxides.", "r²SCAN can choose the wrong magnetic order, or give one to a crystal that really has none."], "caution": "Some of these results are doubtful; see the notes after them.", "structure": {"cell": {"a": 5.185, "c": 10.881}, "sites": [["Li", "2a", 0, 0, 0], ["Li", "2c", 0, 0.5, 0.25], ["Eu", "2b", 0, 0, 0.5], ["Y", "2d", 0, 0.5, 0.75], ["F", "8g", 0.1598, 0.2778, 0.9161], ["F", "8g", 0.1682, 0.7765, 0.3302]], "relaxed_in": "r²SCAN", "before_relaxation": {"source": "a calculated one from the Alexandria database", "space_group": "I-4", "cell": {"a": 5.278, "c": 11.01}, "sites": [["Li", "2a", 0, 0, 0], ["Li", "2c", 0, 0.5, 0.25], ["Eu", "2b", 0, 0, 0.5], ["Y", "2d", 0, 0.5, 0.75], ["F", "8g", 0.1622, 0.279, 0.9151], ["F", "8g", 0.1713, 0.7773, 0.3306]]}}, "values": {"formation_energy_eV_per_atom": -3.89, "energy_above_hull_meV_per_atom": 1, "cohesive_energy_eV_per_atom": 5.26, "band_gap_eV": 1.07, "gap_is_direct": true, "least_direct_gap_eV": 1.07, "density_g_per_cm3": 4.62, "volume_Å3_per_atom": 12.19, "magnetic_order": "ferromagnetic", "kind_of_order_is_decided_in_this_method": false, "net_moment_μB_per_formula_unit": 6.0, "dimensions_of_bonding": 3, "is_polar": false, "nearest_neighbours_Å": {"Li–F": 1.89, "Y–F": 2.25, "Eu–F": 2.3}, "neighbours": {"Li1": "4 F at 1.90 Å [LiF₄ tetrahedron, angles 103 to 122°]", "Li2": "4 F at 1.89 Å [LiF₄ tetrahedron, angles 102 to 125°]", "Eu": "8 F (4 at 2.30 and 4 at 2.35 Å) [EuF₈ triangular dodecahedron]", "Y": "8 F (4 at 2.25 and 4 at 2.30 Å) [YF₈ triangular dodecahedron]", "F1": "1 Li at 1.90 Å, 1 Eu at 2.30 Å and 1 Y at 2.30 Å", "F2": "1 Li at 1.89 Å, 1 Y at 2.25 Å and 1 Eu at 2.35 Å"}, "shortest_distances_of_other_pairs_Å": {"Li–Eu": 3.67, "Li–Y": 3.67, "Li–Li": 3.76, "Eu–Y": 3.76}, "lowest_mixture_of_other_formulas": [{"formula": "LiEuF4", "space_group": "I4_1/a", "share_of_atoms": 0.5, "formation_energy_eV_per_atom": -3.724, "structure_is_by_analogy": true}, {"formula": "LiYF4", "space_group": "I4_1/a", "share_of_atoms": 0.5, "formation_energy_eV_per_atom": -4.058, "structure_is_from": "the Materials Project"}], "energy_above_that_mixture_meV_per_atom": 1}, "notes_on_the_results": {"notes": ["The lowest orders that were compared lie within 1 meV per magnetic atom of each other, so in this method the crystal would order only below about 10 K, if at all, unless other pairs of spins couple more strongly.", "Through its 4 F, each Li shares corners with 4 Eu and 4 Y. Through its 8 F, Eu shares edges with 4 Y, and corners with 8 Li. Through its 8 F, Y shares edges with 4 Eu, and corners with 8 Li.", "The formation energy is relative to bcc Li, distorted bcc Eu (antiferromagnetic in r²SCAN), hcp Y (ferromagnetic in r²SCAN, unlike the real metal; the moments lower that metal by about 40 meV per Y atom) and F₂ molecules.", "Its Eu has a moment of about 6 μB, which marks it as trivalent, or nearly so. The real trivalent ion has no moment in its ground state, since its orbital moment, which is left out here, cancels its spin. r²SCAN also puts its one empty majority-spin 4f level at or just above the Fermi level, which closes any real gap or makes it far too narrow.", "The magnetic order is undecided, since the lowest states are too close to rank with confidence.", "The band gap is direct, at Γ. Both edges of the gap belong to the majority spin. The valence bands are as high at the zone-boundary point k = (0.5, 0.5, 0), to within 0.01 eV. Here k is in the reciprocal axes of the conventional cell."]}, "run_times": {"relaxation_and_ground_state": ["The learned potential PET-OMat, first guess at the structure, which DFT may not use (12 atoms): 7 s on 4 vCPUs (AMD EPYC).", "r²SCAN single point, 6 runs (spin-polarised): from 13 s (12 atoms, 75 k-points) to 43 s (12 atoms, 245 k-points) on 4 vCPUs (Intel Xeon), summing to 2.9 min.", "r²SCAN single point, 2 runs (24 atoms, spin-polarised): 16 s (32 k-points, light settings) and 53 s (128 k-points) on 16 vCPUs (Intel Xeon).", "r²SCAN relaxation (12 atoms, 75 k-points, spin-polarised, 5 steps): 12 s on 16 vCPUs (Intel Xeon).", "r²SCAN single point with band energies, 2 runs (12 atoms, 256 k-points, spin-polarised): 12 s (bands at 80 k-points) and 15 s (bands at 31 k-points) on 16 vCPUs (Intel Xeon).", "Together these used 41 vCPU-minutes."]}}